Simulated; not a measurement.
{"series": "Permittivity and gap: perovskite BaSnO₃, as a (hkl) film at +2% biaxial strain", "what_changes": "the film's plane", "about": "These values are gathered from the members' own records, and the series may have further members that aren't given here. A pair of members is compared in the methods that have both. The methods disagree on it if two put it in opposite orders, each by more than any stated margin, and it's otherwise too close to tell if one is within that margin. Signs are counted likewise. A percentage is null where the mean size is within the margin. Agreement between methods doesn't show that they're right.", "quantities": [{"quantity": "1000 over the static permittivity normal to the film", "methods_and_checks": ["DFT in VASP at 0 K, in small ordered cells, from structures that the learned potential PET-MAD proposed. Each functional has its own relaxations. A ferroelectric cell's permittivity is that of one frozen domain. So a dopant or strain that makes it more polar can lower it here, and yet raise it at room temperature, by bringing the Curie point nearer. No such permittivity has a check against measurements. Of the checks against measurements that bear on such cells, r²SCAN+rVV10 passed 2 and missed 1, as the members' records say."], "members": [{"member": "(001)", "note": "Its own record lists a doubt.", "r²SCAN+rVV10": 57.7, "PBEsol": 50.8, "LDA": 53.8}, {"member": "(110)", "note": "Its own record lists a doubt.", "r²SCAN+rVV10": 55.4, "PBEsol": 48.8, "LDA": 52.0}, {"member": "(111)", "note": "Its own record lists a doubt.", "r²SCAN+rVV10": 53.4, "PBEsol": 45.2, "LDA": 48.7}], "agreement": {"margin": 0.6, "all methods": {"on_each_member's_sign": {"agree": 3, "disagree": 0}, "on_each_pair's_order": {"agree": 3, "disagree": 0}}, "PBEsol against r²SCAN+rVV10": {"on_each_member's_sign": {"agree": 3, "disagree": 0}, "on_each_pair's_order": {"agree": 3, "disagree": 0}, "mean_difference": -7.23, "mean_absolute_difference_as_percent_of_the_mean_size": 13.0, "mean_absolute_difference_in_changes_between_members_as_percent_of_their_mean_size": 37.2}, "LDA against r²SCAN+rVV10": {"on_each_member's_sign": {"agree": 3, "disagree": 0}, "on_each_pair's_order": {"agree": 3, "disagree": 0}, "mean_difference": -4.0, "mean_absolute_difference_as_percent_of_the_mean_size": 7.2, "mean_absolute_difference_in_changes_between_members_as_percent_of_their_mean_size": 30.2}}}, {"quantity": "1000 over the mean static permittivity", "methods_and_checks": ["DFT in VASP at 0 K, in small ordered cells, from structures that the learned potential PET-MAD proposed. Each functional has its own relaxations. A ferroelectric cell's permittivity is that of one frozen domain. So a dopant or strain that makes it more polar can lower it here, and yet raise it at room temperature, by bringing the Curie point nearer. No such permittivity has a check against measurements. Of the checks against measurements that bear on such cells, r²SCAN+rVV10 passed 2 and missed 1, as the members' records say."], "members": [{"member": "(001)", "note": "Its own record lists a doubt.", "r²SCAN+rVV10": 47.4, "PBEsol": 42.6, "LDA": 45.4}, {"member": "(110)", "note": "Its own record lists a doubt.", "r²SCAN+rVV10": 48.5, "PBEsol": 43.1, "LDA": 45.9}, {"member": "(111)", "note": "Its own record lists a doubt.", "r²SCAN+rVV10": 48.6, "PBEsol": 44.1, "LDA": 47.0}], "agreement": {"margin": 0.5, "all methods": {"on_each_member's_sign": {"agree": 3, "disagree": 0}, "on_each_pair's_order": {"agree": 1, "disagree": 0, "too_close_to_tell": 2}}, "PBEsol against r²SCAN+rVV10": {"on_each_member's_sign": {"agree": 3, "disagree": 0}, "on_each_pair's_order": {"agree": 1, "disagree": 0, "too_close_to_tell": 2}, "mean_difference": -4.9, "mean_absolute_difference_as_percent_of_the_mean_size": 10.2, "mean_absolute_difference_in_changes_between_members_as_percent_of_their_mean_size": 75.0}, "LDA against r²SCAN+rVV10": {"on_each_member's_sign": {"agree": 3, "disagree": 0}, "on_each_pair's_order": {"agree": 1, "disagree": 0, "too_close_to_tell": 2}, "mean_difference": -2.07, "mean_absolute_difference_as_percent_of_the_mean_size": 4.3, "mean_absolute_difference_in_changes_between_members_as_percent_of_their_mean_size": 83.3}}}, {"quantity": "the permittivity between fields of ±1 MV/cm normal to the film", "methods_and_checks": ["DFT in VASP at 0 K, in small ordered cells, from structures that the learned potential PET-MAD proposed. Each functional has its own relaxations. For such cells it has no check against measurements."], "members": [{"member": "(001)", "note": "Its own record lists a doubt.", "r²SCAN+rVV10": 17.4, "PBEsol": 19.7, "LDA": 18.6}, {"member": "(110)", "note": "Its own record lists a doubt.", "r²SCAN+rVV10": 18.1, "PBEsol": 20.4, "LDA": 19.2}, {"member": "(111)", "note": "Its own record lists a doubt.", "r²SCAN+rVV10": 18.8, "PBEsol": 22.0, "LDA": 20.5}], "agreement": {"margin": 0.6, "all methods": {"on_each_member's_sign": {"agree": 3, "disagree": 0}, "on_each_pair's_order": {"agree": 2, "disagree": 0, "too_close_to_tell": 1}}, "PBEsol against r²SCAN+rVV10": {"on_each_member's_sign": {"agree": 3, "disagree": 0}, "on_each_pair's_order": {"agree": 3, "disagree": 0}, "mean_difference": 2.6, "mean_absolute_difference_as_percent_of_the_mean_size": 14.4, "mean_absolute_difference_in_changes_between_members_as_percent_of_their_mean_size": 64.3}, "LDA against r²SCAN+rVV10": {"on_each_member's_sign": {"agree": 3, "disagree": 0}, "on_each_pair's_order": {"agree": 2, "disagree": 0, "too_close_to_tell": 1}, "mean_difference": 1.33, "mean_absolute_difference_as_percent_of_the_mean_size": 7.4, "mean_absolute_difference_in_changes_between_members_as_percent_of_their_mean_size": 42.9}}}, {"quantity": "the gap, in eV", "methods_and_checks": ["DFT in VASP at 0 K, in small ordered cells, from structures that the learned potential PET-MAD proposed. Each functional has its own relaxations, but for the hybrids and any G₀W₀, which are on the r²SCAN+rVV10 structures. Of the checks against measurements that bear on such cells, HSE06 passed 1 and missed none, as the members' records say."], "members": [{"member": "(001)", "note": "Its own record lists a doubt.", "r²SCAN+rVV10": 1.25, "PBEsol": 0.81, "LDA": 1.03, "HSE06": 2.25, "dielectric-dependent hybrid": 2.43}, {"member": "(110)", "note": "Its own record lists a doubt.", "r²SCAN+rVV10": 1.22, "PBEsol": 0.77, "LDA": 0.99, "HSE06": 2.21, "dielectric-dependent hybrid": 2.4, "G₀W₀": 2.18}, {"member": "(111)", "note": "Its own record lists a doubt.", "r²SCAN+rVV10": 1.2, "PBEsol": 0.85, "LDA": 1.06, "HSE06": 2.19, "dielectric-dependent hybrid": 2.36}], "agreement": {"margin": 0.02, "all methods": {"on_each_member's_sign": {"agree": 3, "disagree": 0}, "on_each_pair's_order": {"agree": 1, "disagree": 2}}, "PBEsol against r²SCAN+rVV10": {"on_each_member's_sign": {"agree": 3, "disagree": 0}, "on_each_pair's_order": {"agree": 1, "disagree": 1, "too_close_to_tell": 1}, "mean_difference": -0.413, "mean_absolute_difference_as_percent_of_the_mean_size": 33.8, "mean_absolute_difference_in_changes_between_members_as_percent_of_their_mean_size": 200.0}, "LDA against r²SCAN+rVV10": {"on_each_member's_sign": {"agree": 3, "disagree": 0}, "on_each_pair's_order": {"agree": 1, "disagree": 1, "too_close_to_tell": 1}, "mean_difference": -0.197, "mean_absolute_difference_as_percent_of_the_mean_size": 16.1, "mean_absolute_difference_in_changes_between_members_as_percent_of_their_mean_size": 180.0}, "HSE06 against r²SCAN+rVV10": {"on_each_member's_sign": {"agree": 3, "disagree": 0}, "on_each_pair's_order": {"agree": 2, "disagree": 0, "too_close_to_tell": 1}, "mean_difference": 0.993, "mean_absolute_difference_as_percent_of_the_mean_size": 81.2, "mean_absolute_difference_in_changes_between_members_as_percent_of_their_mean_size": 20.0}, "dielectric-dependent hybrid against r²SCAN+rVV10": {"on_each_member's_sign": {"agree": 3, "disagree": 0}, "on_each_pair's_order": {"agree": 2, "disagree": 0, "too_close_to_tell": 1}, "mean_difference": 1.17, "mean_absolute_difference_as_percent_of_the_mean_size": 95.9, "mean_absolute_difference_in_changes_between_members_as_percent_of_their_mean_size": 40.0}}}]}